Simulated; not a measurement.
{"formula": "CaV4O6", "space_group": "P2_1/m", "property": "infrared spectrum", "method": {"name": "PBEsol+U (U = 2.4 eV on V), from the harmonic vibrations at Γ and the Born charges", "program": "dft", "known_error": "In our tests of r²SCAN on 200 measured infrared and Raman lines of 41 crystals, half of the frequencies were within 1.6% and nine in ten within 7%, soft ones worst, but no intensity was compared with a measurement; none of those tests was on a magnet or was in PBEsol+U."}, "notes": ["By symmetry, the optical modes are 16Ag + 14Bg, seen in Raman spectra alone; and 16Au + 17Bu, seen in infrared spectra alone.", "Only a few kinds of bond are examined in naming a mode's motion, so it may also stretch others.", "The lines are at their harmonic, transverse frequencies, and a negative one is imaginary. Stability away from Γ wasn't calculated. Intensities are areas, averaged over directions and for a mole of the formula as it's written. A relative one has the largest as 100, and is null where symmetry forbids the line. Brackets give the direction of the field that is absorbed. Only the main shares of the kinetic energy are given.", "The remaining notes are on the crystal's structure and ground state.", "In our tests on oxides, the gap in r²SCAN with a U missed measured ones by 0.5 eV on average, and was about as often too wide as too narrow.", "r²SCAN+U can choose the wrong magnetic order, or give one to a crystal that really has none.", "With a U, an order of the d orbitals can distort a crystal far more than it really does."], "caution": "Some of these results are doubtful; see the notes after them.", "structure": {"cell": {"a": 3.039, "b": 15.339, "c": 5.14, "beta": 106.02}, "sites": [["Ca", "2e", 0.1485, 0.25, 0.3141], ["V", "4f", 0.0978, 0.6344, 0.1856], ["V", "4f", 0.3774, 0.5425, 0.7165], ["O", "2a", 0, 0, 0], ["O", "2e", 0.8133, 0.25, 0.6637], ["O", "4f", 0.2633, 0.0825, 0.5481], ["O", "4f", 0.4629, 0.6551, 0.9112]], "relaxed_in": "r²SCAN+U (U = 1 eV on V)", "starting_structure": "a calculated one from the Materials Project"}, "values": {"infrared_active_lines": 33, "strongest_line_cm-1": null}, "ground_state": {"method": "r²SCAN+U", "program": "dft", "energy_above_hull_meV_per_atom": 17, "magnetic_order": "antiferromagnetic"}, "notes_on_the_results": {"notes": ["In r²SCAN+U the gap is under 0.3 eV, so the crystal was relaxed again in PBEsol+U, with a U of 2.4 eV on V. These results are for that crystal, and the structure that is given is the one from which it began. The new cell is 1.4% smaller, and its gap on the k-mesh is 0.09 eV. In PBEsol+U the gap is only 0.08 eV, under our limit of 0.1 eV, below which the response to a field may not be converged. So the spectrum's numbers are only as calculated, and the instability is unsure too. None but the number of lines counts as a value.", "The mode at 297i cm⁻¹ would give the strongest line if its frequency were real.", "The Born charges, as means over directions and each element's atoms, are 2.03 for Ca, 2.49 for V and −2.00 for O. A line's dipole needn't follow from the mean Born charges, since their principal values run from 0.94 to 2.64 for Ca, from −2.98 to 7.00 for V and from −6.00 to 8.56 for O.", "An imaginary frequency means that in PBEsol+U the crystal would distort along that vibration. Moving the atoms along the vibration at 297i cm⁻¹ would lower the space group to P2_1.", "The highest longitudinal wave lies at 622 cm⁻¹.", "The remaining notes are on the crystal's structure and ground state.", "The crystal's relaxation began in space group Cmcm with 22 atoms in the primitive cell, and didn't keep that symmetry."]}, "run_times": {"this_property": ["PBEsol+U single point, 2 runs (44 atoms, 20 k-points, spin-polarised): 29 to 31 s each on 4 vCPUs (AMD EPYC).", "PBEsol+U single point, 2 runs (44 atoms, spin-polarised): 33 s (96 k-points) and 71 s (216 k-points) on 16 vCPUs (AMD EPYC).", "PBEsol+U search for the lowest filling of the orbitals (44 atoms, 9 k-points, spin-polarised, light settings): 31 s on 4 vCPUs (AMD EPYC).", "PBEsol+U relaxation, 2 runs (44 atoms, spin-polarised): 52 s (84 k-points, 2 steps) and 57 s (40 k-points, 9 steps) on 16 vCPUs (AMD EPYC).", "PBEsol+U single point with band energies, 3 runs (44 atoms, 216 k-points, spin-polarised): from 90 s (bands at 10 k-points) to 4.3 min (bands at 193 k-points) on 16 vCPUs (AMD EPYC), summing to 8.3 min.", "PBEsol+U DFPT Γ-point phonons, permittivity and Born charges with their ground state (44 atoms, 84 k-points, spin-polarised): 3.9 h on 32 vCPUs (AMD EPYC).", "Together these used 129 vCPU-hours."]}}